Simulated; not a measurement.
{"formula": "Cs2Ba2NpO6", "space_group": "C2/m", "property": "orbital make-up of the electronic states", "method": {"name": "r²SCAN+U (U = 1 eV on Np), with Löwdin's projections of the states", "program": "dft", "known_error": "We haven't tested it with a U on an f shell, and without a U another choice of orbitals often changes a share by 10 to 60% of itself, and typically moves a centre by 0.1 eV, or by 0.3 for an early metal's d and 0.7 for a metal's p."}, "notes": ["The DFT code projects the states on free atoms' orbitals, made orthogonal by Löwdin's method, and our own script averages over energy, so counts and shares are approximate.", "A shell's centre is the mean energy of the middle 80% of its filled states, over all its element's atoms, and its marks are the means around their 10% and 90% points. Its count includes its share of the bonds, so a formally empty shell has one too.", "What a shell has below the lowest energy that is counted, as in the 2s bands of N, O and F, is left out, so its count can be short.", "Energies are from the valence-band top, and states are counted down to −12 eV, or −17 for Cs 5p and Ba 5p. A shell may have gaps between its marks, so its centre is a mean and needn't be a level. Weight in a distant band can pull a mark far out, and the centre too.", "The U lowers the filled states of the shell that it acts on and raises the empty ones, so these figures depend on its size.", "In reality the 5f states of Np are much changed by spin–orbit coupling and by correlation, which are left out, so their figures are only a rough guide.", "The shares of the highest filled and the lowest empty state are means over any states that are degenerate with them. Those within 0.3 eV can differ, since a flatter band nearby can outweigh that state.", "The rest of the states lies in shells that aren't named, such as most elements' outer s, or in no orbital, as between the atoms. Most metals' empty p shells aren't projected on, so their neighbours' counts and shares take in part of that weight.", "The empty d shell of Ba is projected on for the shares, and not for the counts.", "The empty d shell of Cs isn't projected on, so the other atoms' shares take in part of that weight.", "The d shells of Ba and Np are wide enough to take in part of the neighbours' states, so their weight in the filled states can be too high.", "These states are calculated without spin–orbit coupling, which would split Ba 5p and Cs 5p.", "The remaining notes are on the crystal's structure and ground state.", "The ground state's moments on neptunium are the spins alone, without the orbital moments that spin–orbit coupling brings. The real moments on neptunium, and their order, may be quite different, or they may vanish.", "With spin–orbit coupling a gap in r²SCAN+U is usually too narrow, so it needn't be nearer the real one than the gap without.", "r²SCAN+U can choose the wrong magnetic order, or give one to a crystal that really has none."], "caution": "The crystal's structure or ground state is in some doubt; see the notes after the results.", "structure": {"cell": {"a": 6.688, "b": 11.178, "c": 7.176, "beta": 106.14}, "sites": [["Cs", "4g", 0, 0.1684, 0], ["Ba", "4h", 0, 0.3377, 0.5], ["Np", "2c", 0, 0, 0.5], ["O", "4i", 0.2031, 0, 0.3262], ["O", "8j", 0.1811, 0.1374, 0.6601]], "relaxed_in": "r²SCAN+U (U = 1 eV on Np)", "starting_structure": "a calculated one from the Alexandria database"}, "values": {"filled_shells": {"Cs 5p": {"electrons_per_atom": 5.9, "centre_eV": -7.89, "lower_mark_eV": -8.5, "upper_mark_eV": -7.4}, "Ba 5p": {"electrons_per_atom": 5.9, "centre_eV": -10.89, "lower_mark_eV": -11.2, "upper_mark_eV": -9.8}, "Np 6d": {"electrons_per_atom": 1.7, "centre_eV": -2.49, "lower_mark_eV": -4.5, "upper_mark_eV": -2.0}, "Np 5f": {"electrons_per_atom": 3.6, "centre_eV": -1.03, "lower_mark_eV": -1.9, "upper_mark_eV": 0.0}, "O 2p": {"electrons_per_atom": 5.0, "centre_eV": -1.49, "lower_mark_eV": -2.7, "upper_mark_eV": -0.4}}, "shares_within_0.3_eV_of_the_valence_band_top_percent": {"O 2p": 51, "Np 5f": 42, "Ba 5d": 1, "the rest": 6}, "shares_within_0.3_eV_of_the_conduction_band_bottom_percent": {"Np 5f": 79, "O 2p": 12, "Ba 5d": 4, "the rest": 5}, "shares_of_the_highest_filled_state_percent": {"Np 5f": 75, "O 2p": 22, "Ba 5d": 1, "the rest": 3}, "shares_of_the_lowest_empty_state_percent": {"Np 5f": 79, "Ba 5d": 8, "O 2p": 7, "the rest": 6}, "other_spins_edge_below_the_valence_band_top_eV": 0.12, "other_spins_edge_above_the_conduction_band_bottom_eV": 0.12, "top_and_bottom_have_opposite_spins": false}, "ground_state": {"method": "r²SCAN+U", "program": "dft", "energy_above_hull_meV_per_atom": 28, "magnetic_order": "ferromagnetic", "kind_of_order_is_decided_in_this_method": false}, "notes_on_the_results": {"notes": ["The highest energy at which Cs 5p holds most of the states is −7.35 eV, and the next band begins 4.40 eV above that. The highest energy at which Ba 5p holds most of the states is −10.40 eV, and the next band begins 1.75 eV above that.", "The remaining notes are on the crystal's structure and ground state.", "The magnetic order is undecided, since the lowest states are too close to rank with confidence.", "The electrons with a U may settle in several states, and this is the lowest that a search found in this cell."]}, "run_times": {"this_property": ["r²SCAN+U single point with density of states, 2 runs (11 atoms, 100 k-points, 800-point k-mesh for the density of states, spin-polarised): 48 s to 1.7 min each on 16 vCPUs.", "Of these, the runs added for the analysis of the shells (methods run: r²SCAN+U) used 28 vCPU-minutes.", "Of these, the runs added for the analysis of the band edges (methods run: r²SCAN+U) used 13 vCPU-minutes.", "A calculation may also rest on runs that weren't added for it."]}}